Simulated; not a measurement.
{"formula": "C12H8O2", "space_group": "P2_1/c", "property": "spin–orbit splittings at the band edges", "method": {"name": "r²SCAN with spin–orbit coupling", "program": "dft", "known_error": "In our tests on 11 semiconductors with no atom heavier than tellurium, r²SCAN's split-off energies were typically 5% under the measured ones (in Carrier and Wei, arXiv:cond-mat/0403409), while its gaps are usually too narrow, and its spin splittings have had only one test against measurement (Sakano et al., arXiv:1205.3005)."}, "notes": ["The bands, and so the gap, were made self-consistent with spin–orbit coupling, with no atom moved.", "The crystal has an inversion, which with time reversal keeps every level twofold, so no band's spins are split.", "Coordinates of k are in the reciprocal axes of the conventional cell."], "caution": "The crystal's structure or ground state is in some doubt; see the notes after the results.", "structure": {"cell": {"a": 3.66, "b": 11.792, "c": 9.41, "beta": 89.71}, "sites": [["C", "4e", 0.0752, 0.1227, 0.1958], ["C", "4e", 0.1757, 0.1903, 0.3189], ["C", "4e", 0.1759, 0.0031, 0.1997], ["C", "4e", 0.3321, 0.5429, 0.8162], ["C", "4e", 0.3424, 0.1439, 0.4326], ["C", "4e", 0.4209, 0.0243, 0.4395], ["H", "4e", 0.1089, 0.2202, 0.8173], ["H", "4e", 0.1166, 0.5477, 0.6064], ["H", "4e", 0.3888, 0.6329, 0.8171], ["H", "4e", 0.4155, 0.1988, 0.5198], ["O", "4e", 0.0925, 0.6643, 0.4059]], "relaxed_in": "r²SCAN+rVV10", "starting_structure": "a measured one from the Crystallography Open Database"}, "values": {"r²SCAN_gap_without_the_coupling_eV": 0.99, "r²SCAN_gap_with_the_coupling_eV": 0.99, "valence_top_at": "near k = (0.01, 0, −0.29)", "conduction_bottom_at": "Γ", "valence_spin_splitting_meV": 0, "valence_spin_splitting_coefficient_α_eV_Å": 0, "conduction_spin_splitting_meV": 0, "conduction_spin_splitting_coefficient_α_eV_Å": 0}, "ground_state": {"method": "r²SCAN+rVV10", "program": "dft", "energy_above_hull_meV_per_atom": 276, "magnetic_order": "none"}, "notes_on_the_results": {"notes": ["Without the coupling, neither edge is a threefold level that lies clear of the other bands, so no split-off energy is given.", "The remaining notes are on the crystal's structure and ground state.", "Another structure of this formula, one from the Materials Project in space group Pbcn, whose strongest bonds, judged by their lengths, form chains, lies 27 meV per atom below the crystal.", "In our tests on crystals of molecules, so narrow a gap in r²SCAN+rVV10 was typically 25 to 40% narrower than HSE06's, which may itself be too narrow."]}, "run_times": {"this_property": ["r²SCAN single point (44 atoms, 24 k-points): 23 s on 4 vCPUs (Intel Xeon).", "r²SCAN single point (44 atoms, 96 k-points): 7 s on 16 vCPUs (AMD EPYC).", "r²SCAN single point with band energies, 3 runs (44 atoms, 56 k-points): from 11 s (bands at 40 k-points) to 15 s (bands at 114 k-points) on 16 vCPUs (AMD EPYC), summing to 37 s.", "r²SCAN+SOC single point with band energies (44 atoms, 40 k-points, with a search for the band edges over many further k-points): 22 s on 16 vCPUs (AMD EPYC).", "Together these used 19 vCPU-minutes."]}}